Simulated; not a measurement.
{"formula": "Sr5Zr3F22", "space_group": "P2_12_12", "property": "surface energy and band edges", "of": {"face": "(0 1 1)", "termination": "2 F, with F at 0.14 Å and F at 0.33 Å beneath it as cut"}, "method": {"name": "r²SCAN on a slab, with HSE06 for the band edges that are marked so", "program": "dft", "known_error": "In our tests on ten faces, ionisation energies were on average 0.4 eV off in HSE06 and 0.8 in r²SCAN, and up to 1.1 and 1.7 too low (MgO), and seven faces' affinities 0.3 and 0.4 eV off on average, and up to 0.9 and 1.2; the surface energy is untested."}, "notes": ["The band edges are the crystal's own, and leave out the face's states in the gap.", "The cut breaks 7.2 Sr–F (2.35 to 2.71 Å) and 3.6 Zr–F (2.08 to 2.19 Å) bonds per nm², for the two new faces together.", "The slab is bare and stoichiometric. A learned potential (PET-OMat) chose its cut and starting positions, from which r²SCAN relaxed it, with its middle held. A reconstruction may have been missed.", "The remaining notes are on the crystal's structure and ground state.", "The gap of a halide in r²SCAN is typically 25 to 35% too narrow, by our tests."], "caution": "Some of these results are doubtful; see the notes after them.", "structure": {"cell": {"a": 7.643, "b": 10.334, "c": 10.256}, "sites": [["Sr", "2a", 0, 0, 0.0216], ["Sr", "2a", 0, 0, 0.461], ["Sr", "2b", 0, 0.5, 0.9371], ["Sr", "4c", 0.2358, 0.7058, 0.2529], ["Zr", "2b", 0, 0.5, 0.5386], ["Zr", "4c", 0.2463, 0.788, 0.7751], ["F", "4c", 0.0112, 0.7987, 0.8759], ["F", "4c", 0.0281, 0.3425, 0.1237], ["F", "4c", 0.0639, 0.158, 0.2923], ["F", "4c", 0.0672, 0.8471, 0.635], ["F", "4c", 0.088, 0.3895, 0.3702], ["F", "4c", 0.0906, 0.6104, 0.7073], ["F", "4c", 0.2121, 0.3916, 0.6005], ["F", "4c", 0.2139, 0.6069, 0.4735], ["F", "4c", 0.2163, 0.9832, 0.8313], ["F", "4c", 0.2369, 0.8873, 0.1143], ["F", "4c", 0.2409, 0.1541, 0.0737]], "relaxed_in": "r²SCAN", "starting_structure": "a measured one from the Crystallography Open Database", "slab": {"atoms": 180, "thickness_A": 21.8, "surface_cell": {"a": 7.64, "b": 14.56, "gamma": 90.0}}}, "values": {"surface_energy_J_per_m2": 0.52, "ionisation_energy_eV": 8.87, "electron_affinity_eV": 2.61, "ionisation_energy_hse06_eV": 9.97, "electron_affinity_hse06_eV": 2.14, "gap_at_face_eV": 5.05, "filled_surface_states_above_valence_top_eV": 1.1, "empty_surface_states_below_conduction_bottom_eV": 0.11, "tensile_surface_stress_averaged_over_directions_N_per_m": 0.8, "outer_atoms_move_out_from_slab_middle_A": {"F": {"least": -0.63, "greatest": -0.01}}}, "ground_state": {"method": "r²SCAN", "program": "dft", "energy_above_hull_meV_per_atom": 0, "magnetic_order": "none"}, "notes_on_the_results": {"notes": ["The gap is wider than any in our tests, so the band edges may be off by more than in those.", "Another cut of this face gives 0.49 J/m²."]}, "run_times": {"this_property": ["The learned potential PET-OMat, first guess at the structure, which DFT may not use (60 atoms): 14 s on 4 vCPUs (AMD EPYC).", "The learned potential PET-OMat, screening and relaxations of candidate slabs, 4 runs: from 2.5 min (at most 128 atoms, 1 face) to 14 min (at most 200 atoms, 5 faces) on 16 vCPUs, summing to 30 min.", "r²SCAN relaxation in a fixed cell, 8 runs (6 k-points, cell with vacuum): from 29 s (60 atoms, 6 steps) to 3.1 min (180 atoms, 5 steps) on 16 vCPUs (AMD EPYC), summing to 13 min.", "r²SCAN single point, 14 runs: from 17 s (60 atoms, 18 k-points) to 2.3 min (180 atoms, 6 k-points, cell with vacuum) on 16 vCPUs (AMD EPYC), summing to 12 min.", "r²SCAN single point (60 atoms, 4 k-points, cell with vacuum): 42 s on 4 vCPUs (AMD EPYC).", "r²SCAN single point with band energies, 5 runs: from 14 s (60 atoms, 12 k-points, bands at 1 k-point) to 7.9 min (180 atoms, 6 k-points, bands at 14 k-points, cell with vacuum) on 16 vCPUs (AMD EPYC), summing to 20 min.", "r²SCAN single point with band energies (60 atoms, 8 k-points, bands at 1 k-point): 25 s on 4 vCPUs (AMD EPYC).", "HSE06 single point (60 atoms, 8 k-points): 35 s on 32 vCPUs (AMD EPYC).", "HSE06 single point, 4 runs (cell with vacuum): from 78 s (60 atoms, 4 k-points) to 2.7 min (120 atoms, 2 k-points) on 16 vCPUs (AMD EPYC), summing to 7.2 min.", "Together these used 22 vCPU-hours.", "These runs were for 4 cuts of its faces together."]}}